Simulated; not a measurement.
{"formula": "Nb3Sn", "space_group": "Pm-3n", "property": "magnetic ground state among collinear orders", "method": {"name": "r²SCAN", "program": "dft", "known_error": "On metals with no moment on V to Ni or in an f shell in our tests, it told rightly whether a magnet has a net moment or is an antiferromagnet in 4 of 7, gave moments to 7 of 18 that have no magnetic order, and made weak magnets' moments several times too large. Its competing phases and elements may have used one too. Put on one zero, their energies agreed within 0.13 meV per atom in nine of ten, but about one magnetic run in fifty ended in another state."}, "notes": ["The moments are spins alone, and a site's is that within a sphere whose radius is about 0.4 of its atom's shortest bond.", "The values leave out spin–orbit coupling."], "caution": "Some of these results are doubtful; see the notes after them.", "values": {"magnetic_order": "ferromagnetic", "kind_of_order_is_decided_in_this_method": false, "net_moment_μB_per_formula_unit": 0.52, "magnetisation_T": 0.081, "site_moments_μB": {"Nb": 0.1}, "spin_polarisation_at_fermi_level_percent": -19, "list_of_orders": [{"order": "parallel spins", "energy_meV_per_magnetic_atom": 0}, {"order": "no moments", "energy_meV_per_magnetic_atom": 1.5}]}, "structure": {"cell": {"a": 5.304}, "sites": [["Nb", "6c", 0.25, 0, 0.5], ["Sn", "2a", 0, 0, 0]], "relaxed_in": "r²SCAN", "starting_structure": "a measured one from the Crystallography Open Database"}, "ground_state": {"method": "r²SCAN", "program": "dft", "energy_above_hull_meV_per_atom": 0}, "notes_on_the_results": {"notes": ["By their coarse meshes of k-points, the list's energies can be several meV off.", "The polarisation is averaged over about 0.1 eV, and is negative since it favours the minority spin.", "The magnetic order is undecided, since the lowest states are too close to rank with confidence. One of them has no moments, and the values are for another. DFT often gives a metal weak moments that the real one lacks, so this one's may not be real.", "This is the lowest state found from seven collinear starts. The list's distances and energies, per Nb, are from rougher runs with fewer k-points, on the structure relaxed from parallel spins. With the full k-points, and relaxed only where that promised a gain, the best other state lies 1.9 meV per Nb higher.", "Its states at the Fermi level have no value with spin–orbit coupling, since the ground state and the further runs with it and without it don't all have the same net moment, which may or may not be the coupling's doing."]}}